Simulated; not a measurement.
{"formula": "RaGaSiH", "space_group": "P3m1", "property": "Bader charges", "method": {"name": "r²SCAN, with Bader's analysis of the density", "program": "our DFT code", "known_error": "In our tests on over 100 crystals, our DFT code's and VASP's mean charges of an element differed by 0.01 e in the median, and by about 0.3 e at most, in perchlorates, where our DFT code's match a calculation with all the electrons."}, "notes": ["A Bader charge is not an oxidation state: in a salt it's usually smaller, and in an alloy it also counts how the atoms share the space.", "Our own script averages the atoms' charges, and gives any maximum of the density on a bond between two like atoms of a non-metal or metalloid to those atoms.", "The values leave out spin–orbit coupling.", "The remaining notes are on the crystal's structure and ground state.", "Nearly all the compounds of Ra from which the hull is built are copies of like elements' compounds, so a missing competing phase is likelier than usual."], "structure": {"cell": {"a": 4.323, "c": 5.468}, "sites": [["Ra", "1a", 0, 0, 0], ["Ga", "1b", "1/3", "2/3", 0.4623], ["Si", "1c", "2/3", "1/3", 0.5436], ["H", "1b", "1/3", "2/3", 0.1472]], "relaxed_in": "r²SCAN", "starting_structure": "a calculated one, made by putting other elements into a structure from the Materials Project or the Crystallography Open Database, with its cell estimated from like compounds, by learned potentials and a fit to DFT's volumes"}, "values": {"mean_charges_e": {"Ra": 1.34, "Ga": 0.21, "Si": -0.95, "H": -0.59}, "mean_basin_volumes_Å3": {"Ra": 30.4, "Ga": 19.4, "Si": 30.3, "H": 8.3}}, "ground_state": {"method": "r²SCAN", "program": "our DFT code", "energy_above_hull_meV_per_atom": 16, "magnetic_order": "none"}, "notes_on_the_results": {"notes": ["The remaining notes are on the crystal's structure and ground state.", "At its size, the gap in r²SCAN is typically 20 to 40% too narrow, by our tests, and can be under half the real one."]}, "run_times": {"this_property": ["Our DFT code, r²SCAN single point with Bader charges (4 atoms, 525 k-points): 6 s on 4 vCPUs (AMD EPYC)."]}}